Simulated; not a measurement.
{"formula": "Ca8Cr3N8", "space_group": "C2/m", "property": "relaxed structure and formation energy", "method": {"name": "r²SCAN", "program": "dft", "known_error": "On magnetic metals in our tests, it missed measured formation enthalpies by 0.08 eV per atom and volumes by 2% on average. Its competing phases and elements may have used any of our builds. Put on one zero, their energies agreed within 0.13 meV per atom in nine of ten, but about one magnetic run in fifty ended in another state."}, "notes": ["A learned potential took the relaxation's first steps, and DFT finished it. No distortion of lower symmetry was looked for, except any that an order of spins or orbitals brings, so the crystal may be unstable against one.", "The hull is built from a list of measured and predicted phases of these elements, in the same method. Most of those were relaxed by a learned potential and then loosely by DFT, which in a few left the potential's cell as it was.", "In our tests the cohesive energies of 22 transition metals missed by 0.4 eV per atom on average, and a compound carries its elements' errors in proportion.", "The states at the Fermi level are averaged over about 0.1 eV.", "A label such as Ca1 counts that element's sites, in the structure's order.", "The formation energy is relative to fcc Ca, antiferromagnetic bcc Cr and N₂ molecules.", "Our list of phases has no other structure of this formula, so none was compared.", "r²SCAN can give a metal moments that are too large, or that the real one lacks, and can choose the wrong order.", "r²SCAN puts the magnetic metals Cr, Fe and Co too low in energy beside many of their compounds, so this crystal's energy above the hull may be too high."], "caution": "Some of these results are doubtful; see the notes after them.", "values": {"formation_energy_eV_per_atom": -1.012, "energy_above_hull_meV_per_atom": 57, "cohesive_energy_eV_per_atom": 4.46, "band_gap_eV": 0.0, "states_at_fermi_level_per_eV_per_atom": 0.28, "unenhanced_sommerfeld_coefficient_mJ_per_K2_per_mol_of_atoms": 0.65, "density_g_per_cm3": 3.19, "volume_Å3_per_atom": 16.13, "magnetic_order": "ferrimagnetic", "kind_of_order_is_decided_in_this_method": true, "net_moment_μB_per_formula_unit": 0.0, "dimensions_of_bonding": 3, "is_polar": false, "nearest_neighbours_Å": {"Cr–N": 1.7, "Ca–N": 2.37}, "neighbours": {"Ca1": "5 N at 2.37 to 2.93 Å [CaN₅ square pyramid]", "Ca2 and Ca4": "5 N at 2.46 to 2.62 Å", "Ca3": "5 N at 2.50 to 2.68 Å", "Cr1": "2 N at 1.78 Å (180° apart)", "Cr2": "3 N (1 at 1.70, 1 at 1.72 and 1 at 1.75 Å) [CrN₃ trigonal plane]", "N1": "1 Cr at 1.78 Å and 5 Ca (4 at 2.37 to 2.49 and 1 at 2.93 Å)", "N2, N3 and N4": "1 Cr at 1.70 to 1.75 Å and 5 Ca at 2.50 to 2.68 Å"}, "shortest_distances_of_other_pairs_Å": {"Ca–Cr": 2.95, "Ca–Ca": 3.38}, "lowest_mixture_of_other_formulas": [{"formula": "Ca3CrN3", "space_group": "Cmcm", "share_of_atoms": 0.983, "formation_energy_eV_per_atom": -1.089, "structure_is_from": "the Materials Project"}, {"formula": "Cr", "share_of_atoms": 0.018}], "energy_above_that_mixture_meV_per_atom": 57}, "structure": {"cell": {"a": 17.868, "b": 4.975, "c": 7.206, "beta": 106.92}, "sites": [["Ca", "4i", 0.0957, 0, 0.4576], ["Ca", "4i", 0.1672, 0, 0.9672], ["Ca", "4i", 0.3055, 0, 0.7011], ["Ca", "4i", 0.4706, 0, 0.2395], ["Cr", "2a", 0, 0, 0], ["Cr", "4i", 0.3114, 0, 0.2956], ["N", "4i", 0.0278, 0, 0.7824], ["N", "4i", 0.2198, 0, 0.3286], ["N", "4i", 0.3206, 0, 0.0666], ["N", "4i", 0.3962, 0, 0.4937]], "relaxed_in": "r²SCAN", "before_relaxation": {"source": "a calculated one from the Alexandria database", "space_group": "C2/m", "cell": {"a": 17.956, "b": 5.014, "c": 7.231, "beta": 106.8}, "sites": [["Ca", "4i", 0.0963, 0, 0.4573], ["Ca", "4i", 0.1672, 0, 0.9666], ["Ca", "4i", 0.3042, 0, 0.7001], ["Ca", "4i", 0.4707, 0, 0.2395], ["Cr", "2a", 0, 0, 0], ["Cr", "4i", 0.3119, 0, 0.2955], ["N", "4i", 0.0276, 0, 0.7815], ["N", "4i", 0.2195, 0, 0.3281], ["N", "4i", 0.321, 0, 0.0647], ["N", "4i", 0.3965, 0, 0.4946]]}}, "notes_on_the_results": {"notes": ["Through its 5 N, Ca1 shares edges with 7 Ca, and corners with 6 Ca (Ca–N–Ca 81 to 167°) and 5 Cr. Through their 5 N, Ca2 and Ca3 each share edges with 6 Ca and 1 Cr, and corners with 8 Ca (Ca–N–Ca 81 to 172°) and 3 Cr. Through its 5 N, Ca4 shares edges with 7 Ca and 1 Cr, and corners with 6 Ca (Ca–N–Ca 100 to 172°) and 3 Cr. Through its 2 N, Cr1 shares corners with 10 Ca. Through its 3 N, Cr2 shares edges with 3 Ca, and corners with 9 Ca.", "It has no gap, as the valence and conduction bands overlap, by at least 0.28 eV.", "Without a U, r²SCAN may turn an insulating nitride with moments into a metal: in our tests HSE06 opened a gap of over 0.3 eV in 12 of 40 such metals."]}, "run_times": {"relaxation_and_ground_state": ["The learned potential PET-OMat, first guess at the structure, which DFT may not use (19 atoms): 13 s on 4 vCPUs (AMD EPYC).", "r²SCAN single point (19 atoms, 36 k-points, spin-polarised): 32 s on 4 vCPUs (AMD EPYC).", "r²SCAN single point, 29 runs: from 10 s (19 atoms, 135 k-points, light settings) to 2.1 min (76 atoms, 60 k-points, spin-polarised, light settings) on 16 vCPUs (AMD EPYC), summing to 16 min.", "r²SCAN relaxation, 5 runs: from 17 s (19 atoms, 135 k-points, 6 steps) to 90 s (38 atoms, 70 k-points, spin-polarised, 7 steps) on 16 vCPUs (AMD EPYC), summing to 4.3 min.", "r²SCAN single point with band energies, 4 runs (19 atoms, 336 k-points, spin-polarised): from 44 s (bands at 49 k-points) to 71 s (bands at 233 k-points) on 16 vCPUs (AMD EPYC), summing to 3.6 min.", "Together these used 6.3 vCPU-hours."]}}